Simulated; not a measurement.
{"formula": "Pr4V5Si4O22", "space_group": "P-1", "property": "band gap and magnetic moments under pressure", "method": {"name": "r²SCAN+U (U = 1 eV on V), from cells of slightly less and more volume with the shape and atoms relaxed, at 0 K", "program": "our DFT code", "known_error": "In our tests of r²SCAN on nine mostly stiff crystals without moments, the gap's dE/d ln V was on average 1.0 eV from the measured one and its dE/dP 7 meV per GPa, though a soft crystal's error per GPa can be many times that, and those tests say nothing of a magnet's slopes; none of those tests used our PAW files with 4f in the core."}, "notes": ["With 4f held in the core, the band edges are those of the other electrons, and the real crystal may have a 4f level between them.", "The remaining notes are on the crystal's structure and ground state.", "Pr is calculated as trivalent, with its 4f electrons held in the core, so their moment and levels are left out. Its PAW file is pslibrary's, regenerated with an added f projector that was set by agreement with VASP.", "Pr's filled 4f level can really lie above the anions' bands, and narrow the gap greatly.", "In our tests on oxides, the gap in r²SCAN with a U missed measured ones by 0.5 eV on average, and was about as often too wide as too narrow.", "r²SCAN+U can choose the wrong magnetic order, or give one to a crystal that really has none.", "With a U, an order of the d orbitals can distort a crystal far more than it really does."], "caution": "The crystal's structure or ground state is in some doubt; see the notes after the results.", "structure": {"cell": {"a": 5.627, "b": 7.264, "c": 11.09, "alpha": 80.19, "beta": 89.73, "gamma": 67.57}, "sites": [["Pr", "2i", 0.1349, 0.713, 0.2573], ["Pr", "2i", 0.4182, 0.1446, 0.2516], ["V", "1a", 0, 0, 0], ["V", "1b", 0, 0, 0.5], ["V", "1c", 0, 0.5, 0], ["V", "1d", 0.5, 0, 0], ["V", "1e", 0.5, 0.5, 0], ["Si", "2i", 0.202, 0.5921, 0.73], ["Si", "2i", 0.3646, 0.2761, 0.5432], ["O", "2i", 0.0132, 0.4498, 0.1835], ["O", "2i", 0.0688, 0.8216, 0.6598], ["O", "2i", 0.1504, 0.6996, 0.0144], ["O", "2i", 0.2083, 0.1264, 0.5827], ["O", "2i", 0.238, 0.044, 0.8692], ["O", "2i", 0.2534, 0.4345, 0.637], ["O", "2i", 0.2725, 0.9567, 0.1287], ["O", "2i", 0.3206, 0.3772, 0.4023], ["O", "2i", 0.3327, 0.8492, 0.4092], ["O", "2i", 0.3605, 0.2871, 0.021], ["O", "2i", 0.4641, 0.5487, 0.8088]], "relaxed_in": "r²SCAN+U (U = 1 eV on V)", "starting_structure": "a calculated one from the Materials Project"}, "values": {"gap_slope_with_pressure_meV_per_GPa": -13.6, "gap_slope_with_log_volume_eV": 2.26, "least_direct_gap_slope_with_log_volume_eV": 1.47, "log_moment_slope_with_log_volume": 0.1, "hydrostatic_bulk_modulus_GPa": 166}, "ground_state": {"method": "r²SCAN+U", "program": "our DFT code", "energy_above_hull_meV_per_atom": 0, "band_gap_eV": 0.37, "magnetic_order_without_4f_moments": "ferromagnetic", "kind_of_order_is_decided_in_this_method": false}, "notes_on_the_results": {"notes": ["With 1% less and more volume (steps of 0.01 in ln V), and the shape and atoms relaxed, in the same magnetic order, the pressure changes by +1.70 and −1.62 GPa, which is a bulk modulus of 166 GPa. Each 1% of volume changes a by 0.36%, b by 0.35% and c by 0.28%, and the angles too.", "The r²SCAN+U gap changes by −23 meV when squeezed and by +22 meV when stretched, so dE/d ln V is 2.26 eV and dE/dP is −13.6 meV per GPa.", "The least direct gap changes by −15 meV when squeezed and by +15 meV when stretched, so its dE/d ln V is 1.47 eV and its dE/dP is −8.9 meV per GPa.", "The integral of the spin density's size, which is 0.28 μB per atom, changes by −0.10% when squeezed and by +0.09% when stretched, so d ln m/d ln V is 0.10. The net moment doesn't change.", "The remaining notes are on the crystal's structure and ground state.", "The crystal's relaxation began in space group C2/m with 35 atoms in the primitive cell, and didn't keep that symmetry.", "The magnetic order is undecided, since the lowest states are too close to rank with confidence."]}, "run_times": {"this_property": ["Our DFT code, r²SCAN+U relaxation in a fixed cell, 9 runs (35 atoms, 105 k-points, spin-polarised): from 2.2 min (3 steps) to 5.6 min (7 steps) on 16 vCPUs (AMD EPYC), summing to 37 min.", "Our DFT code, r²SCAN+U single point with band energies, 3 runs (35 atoms, 105 k-points, bands at 32 k-points, spin-polarised): 50 to 79 s each on 16 vCPUs (AMD EPYC), summing to 3.2 min.", "Together these used 11 vCPU-hours."]}}